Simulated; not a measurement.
{"formula": "Ta2O5", "space_group": "C2/c", "property": "point defect", "of": {"defect": "O vacancy", "site": ["O", "8f", 0.1103, 0.4452, 0.975]}, "method": {"name": "r²SCAN supercell at one k-point, searched from several starting structures in PBEsol, corrected for its size, and set against HSE06's band edges, with the energies of the states that are stable or nearly so from a larger supercell of 168 atoms", "program": "VASP 6.6.1, with our DFT code for the band edges and the permittivity, and pydefect 0.10.1 for the correction", "known_error": "Seven anion vacancies' levels were 0.6 eV from measured ones on average; formation energies were 0.5 eV off for Schottky and Frenkel pairs, nearly all in halides, and a like calculation of neutral oxygen vacancies was 0.8 eV off; those tests had no larger supercell."}, "notes": ["The remaining notes are on the crystal's structure and ground state.", "In a wide-gap oxide of Ti, V, Nb, Ta, Mo or W, the gap in r²SCAN is typically 0 to 15% below the measured edge of absorption, by our tests."], "caution": "Some of these results are doubtful; see the notes after them.", "structure": {"cell": {"a": 12.82, "b": 4.867, "c": 5.534, "beta": 103.83}, "sites": [["Ta", "8f", 0.1403, 0.2463, 0.2653], ["O", "4e", 0, 0.1032, 0.25], ["O", "8f", 0.1103, 0.4452, 0.975], ["O", "8f", 0.2049, 0.0707, 0.6276]], "relaxed_in": "r²SCAN", "starting_structure": "a calculated one from the Open Quantum Materials Database"}, "values": {"host_band_gap_eV": 4.69, "stable_charges": [2, 1, 0], "further_charges_may_be_stable": true, "transition_levels": [{"charges": "+2/+1", "above_valence_band_eV": 3.84, "below_conduction_band_eV": 0.86, "kind": "electron localised at the defect"}, {"charges": "+1/0", "above_valence_band_eV": null, "below_conduction_band_eV": null}], "formation_energy_with_fermi_level_at_valence_band_top_eV": {"+2": -5.88, "+1": -2.04, "0": 2.29}, "formation_energy_with_fermi_level_in_mid_gap_eV": -1.18, "growth_for_these_energies": {"favours_the_defect": "most", "chemical_potentials_from_elements_at_0_K_eV": {"O": -4.28}, "in_equilibrium_with": ["solid Ta₄O₅ (structure by analogy)"]}, "opposite_growth": {"chemical_potentials_from_elements_at_0_K_eV": {"O": -1.1}, "in_equilibrium_with": ["O₂ gas at 1000 K and 1 bar"], "adds_to_formation_energy_eV": 3.18}, "unpaired_electrons": {"+2": 0, "+1": 1, "0": 0}, "capture_of_a_carrier": {"charge_before": 1, "captures": "hole", "zero_phonon_line_eV": 3.84, "relaxation_energy_eV": 0.99, "mean_phonon_energy_meV": 74, "huang_rhys_factor": 13.5, "classical_barrier_to_nonradiative_capture_eV": 2.05, "emission_peak_if_radiative_eV": 2.85, "emission_width_at_300_K_eV": 0.67}}, "ground_state": {"method": "r²SCAN", "program": "our DFT code", "energy_above_hull_meV_per_atom": 0, "magnetic_order": "none"}, "notes_on_the_results": {"notes": ["Charges from +2 to 0 were calculated, in a supercell of 70 atoms whose images lie 9.7 Å apart. There, at one mean-value k-point, away from Γ, VASP relaxed 23 defect structures with PBEsol, and then, with r²SCAN, the best at each charge that the defect held. A relaxation stops, often at its first step in the second functional, once it is predicted to gain under 4 meV more in the first or 8 meV in the second, and that gain is counted. One that runs out of steps may have up to 50 meV left. The size correction (after Kumagai and Oba) uses a static permittivity of 20 to 47 by axis. Each of three sites of O had its own search through the charges. The numbers here are for the site O2, on which the defect costs least in r²SCAN, to within 0.1 eV, in mid-gap.", "Aligned by the mean electrostatic potential, HSE06's valence-band top lies 0.72 eV below r²SCAN's, and its conduction-band bottom 0.33 eV above r²SCAN's, whose gap is 3.64 eV with the supercell's settings. These values leave out spin–orbit coupling, which narrows the ground state's gap by 0.04 eV. Unless it is said below, a deep level stays put while those edges move, so its depth changes by that edge's shift.", "With r²SCAN, VASP also relaxed the states that are stable or nearly so in a larger supercell, of 168 atoms whose images lie 12.8 Å apart, and corrected them likewise. That changed their energies by +0.05 eV at +2, +0.01 eV at +1, −0.02 eV at +1 with the electron trapped and +0.02 eV at 0. The results include those changes, while the structures, the relaxation that follows a capture and any other state's energy are the first cell's. Counting from the valence-band top, the first cell alone gave (+2/+1) at 3.90 eV; (+1/0) unsettled at 4.30 eV.", "At the level (+2/+1) the electron is localised on a single Ta (one with 5 O neighbours). Its energy is taken from the orbital that it fills, in the distorted cell with that orbital empty, since r²SCAN would spread it out, and moves with the conduction-band bottom from r²SCAN to HSE06. The level (+1/0) isn't settled, since if the localised electron comes out too deep, it comes out too near the conduction band. The crossing (+2/0) doesn't depend on that, and lies 4.09 eV above the valence-band top.", "At a charge of +2, its 2 nearest Ta (at first 1.84 to 1.99 Å away) move by 0.2 to 0.4 Å outwards. At a charge of 0, its 2 nearest Ta (at first 1.84 to 1.99 Å away) move about 0.15 Å inwards. At a charge of +1 the defect has the localised electron. 68% of its orbital is on one Ta. The Ta's 5 bonds to O, of 1.84 to 2.06 Å, change by between −0.01 and +0.15 Å.", "At a charge of +1 the defect can capture a hole from the valence-band top, which frees 3.84 eV. The atoms then move, by 3.2 amu^½ Å in mass-weighted distance, and give 0.99 eV to phonons, so the emission peaks at 2.85 eV. Of that relaxation, 0.35 eV is the correction for the cell's size, mostly for the ions' polarisation beyond it. The motion and its forces are only those within the cell. By the forces that set off that motion, the phonons' mean energy is 74 meV, and so the Huang–Rhys factor is 13. That makes the band 0.64 eV wide at half its height in the cold, and 0.67 eV at 300 K. The two states' parabolas cross 2.0 eV up, which is the classical barrier to capture without light. Any error in HSE06's gap passes into these energies. Stiff modes rule the phonons' mean energy, so the Huang–Rhys factor is a lower bound. The hole is taken from its band's edge, though by this method it first traps itself in this crystal, by 0.51 eV, which would lower the zero-phonon line by as much. In our tests in GaN, this method's emission peaks were 0.15 to 0.9 eV too low.", "No run was made at a negative charge, since the search stops where PBEsol shows no level of the defect's own for more electrons, so such a state isn't ruled out.", "The levels on the other sites are only for information, and are from r²SCAN's energies in the first supercell, counted from HSE06's valence-band top. On O3 it costs 0.65 eV more in mid-gap, and has (+2/+1) at 3.84 eV; (+1/0) at 3.95 eV; (0/−2) unsettled at 4.39 eV. On O1 it costs 0.82 eV more in mid-gap, and has (+2/+1) at 3.75 eV; (+1/0) at 3.80 eV. Another site is within 0.1 eV of the cheapest somewhere in the gap, and its acceptor and deepest levels may differ from the reported site's by over 0.25 eV, so the real crystal may have both sites' levels. So a lower state on another site may have been missed.", "These numbers aren't settled, and are only for information. Counted from the valence-band top, the runs put the level (+1/0) at 4.33 eV.", "O₂ is taken as no richer than at 1000 K and 1 bar, and all else is at 0 K. With the Fermi level less than 2.94 eV above the valence-band top its energy is below zero, so it would form until it had pushed the Fermi level back.", "The charge +1 is stable by only 0.25 eV, which is within this method's error, so it may not be stable at all. An element's sites are numbered in the order in which the structure lists them. In such a compound of Ta, HSE06's gap may be too wide as well as too narrow, and the levels' depths err with it. The edges' error also passes into the formation energies of charged states, and of those with a shallow or localised carrier."]}, "run_times": {"this_property": ["Our DFT code, r²SCAN single point (14 atoms, 60 k-points): 4 s on 4 vCPUs (AMD EPYC).", "Our DFT code, HSE06 single point with band energies (14 atoms, 36 k-points, bands at 7 k-points): 61 s on 16 vCPUs (AMD EPYC).", "Our DFT code, r²SCAN single point with band energies (14 atoms, 120 k-points, bands at 4 k-points): 8 s on 4 vCPUs (AMD EPYC).", "Our DFT code, r²SCAN DFPT Γ-point phonons, permittivity and Born charges with their ground state (14 atoms, 60 k-points, 60-point k-mesh for the density and further k-points of its own for the field's response): 23 s on 16 vCPUs (AMD EPYC).", "pydefect, finite-size charge corrections, 31 runs: 2 to 6 s each on 4 vCPUs, summing to 74 s.", "Its runs, timed or not, include those on the perfect crystal, and any on an element, but not those behind its hull of competing phases."]}}